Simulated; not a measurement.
{"formula": "Sc3MgPd2", "space_group": "P4/mmm", "property": "orbital make-up of the electronic states", "method": {"name": "r²SCAN, with Löwdin's projections of the states", "program": "our DFT code", "known_error": "In our tests on 61 crystals, our DFT code and VASP agreed within 0.05 eV on a centre and 1 point on a share nine times in ten, but another choice of orbitals often changes a share by 10 to 60% of itself, and typically moves a centre by 0.1 eV, or by 0.3 for an early metal's d and 0.7 for a metal's p."}, "notes": ["Our DFT code projects the states on free atoms' orbitals, made orthogonal by Löwdin's method, and our own script averages over energy, so counts and shares are approximate.", "A shell's centre is the mean energy of the middle 80% of its filled states, over all its element's atoms, and its marks are the means around their 10% and 90% points. Its count includes its share of the bonds, so a formally empty shell has one too.", "Energies are from the Fermi level, and states are counted down to −12 eV, or −17 for Sc 3d. A shell may have gaps between its marks, so its centre is a mean and needn't be a level. Weight in a distant band can pull a mark far out, and the centre too.", "Densities of states are of both spins, and are converged to about 5%, except beside narrow peaks and in dips. Those at the Fermi level are averaged over about 0.1 eV, so beside a steep edge they take in its tail.", "The rest of the states lies in shells that aren't named, such as most elements' outer s, or in no orbital, as between the atoms. Most metals' empty p shells aren't projected on, so their neighbours' counts and shares take in part of that weight.", "The d shell of Sc is wide enough to take in part of the neighbours' states, so its weight in the filled states and at the Fermi level can be too high."], "structure": {"cell": {"a": 3.376, "c": 10.292}, "sites": [["Sc", "1a", 0, 0, 0], ["Sc", "2g", 0, 0, 0.3055], ["Mg", "1d", 0.5, 0.5, 0.5], ["Pd", "2h", 0.5, 0.5, 0.1574]], "relaxed_in": "r²SCAN", "starting_structure": "a calculated one from the Alexandria database"}, "values": {"filled_shells": {"Sc 3d": {"electrons_per_atom": 1.8, "centre_eV": -1.92, "lower_mark_eV": -4.3, "upper_mark_eV": -0.2}, "Pd 4d": {"electrons_per_atom": 9.3, "centre_eV": -3.73, "lower_mark_eV": -4.5, "upper_mark_eV": -2.7}}, "states_at_the_fermi_level_per_eV_per_atom": 0.63, "mean_states_per_eV_per_atom_in_ranges_from_the_fermi_level": {"−1.5 to 0 eV": 0.57, "−0.3 to 0 eV": 0.63, "0 to 0.3 eV": 0.76, "0 to 1.5 eV": 1.18}, "shares_at_the_fermi_level_percent": {"Sc 3d": 62, "Pd 4d": 9, "the rest": 28}, "states_at_the_fermi_level_per_eV_per_atom_of_its_element": {"Sc 3d": 0.79, "Pd 4d": 0.18}}, "ground_state": {"method": "r²SCAN", "program": "our DFT code", "energy_above_hull_meV_per_atom": 26, "magnetic_order": "none"}, "notes_on_the_results": {"notes": ["Within 1.5 eV of the Fermi level the density of states, per eV and atom and averaged over about 0.1 eV, is highest (1.85) at +1.10 eV. Within 1.5 eV of the Fermi level it is lowest (0.36) at −1.45 eV."]}, "run_times": {"this_property": ["Our DFT code, r²SCAN single point with density of states (6 atoms, 484 k-points, 2,527-point k-mesh for the density of states): 27 s on 4 vCPUs (AMD EPYC)."]}}